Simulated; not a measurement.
{"formula": "Y2RhP", "space_group": "Amm2", "property": "relaxed structure and formation energy", "method": {"name": "r²SCAN", "program": "dft", "known_error": "On compounds other than oxides and halides in our tests, it missed measured formation enthalpies by 0.06 eV per atom and volumes by 1.6% on average. Its competing phases and elements may have used any of our builds. Put on one zero, their energies agreed within 0.13 meV per atom in nine of ten, but about one magnetic run in fifty ended in another state."}, "notes": ["A learned potential took the relaxation's first steps, and DFT finished it. No distortion of lower symmetry was looked for, except any that an order of spins or orbitals brings, so the crystal may be unstable against one.", "The hull is built from a list of measured and predicted phases of these elements, in the same method. Most of those were relaxed by a learned potential and then loosely by DFT, which in a few left the potential's cell as it was.", "In our tests the cohesive energies of 22 transition metals missed by 0.4 eV per atom on average, and a compound carries its elements' errors in proportion.", "A label such as Y1 counts that element's sites, in the structure's order.", "The formation energy is relative to hcp Y (ferromagnetic in r²SCAN, unlike the real metal; the moments lower that metal by about 40 meV per Y atom), fcc Rh and black P (measured enthalpies usually start from red P or else from white P, which lies higher).", "Our list of phases has no other structure of this formula, so none was compared."], "caution": "Some of these results are doubtful; see the notes after them.", "values": {"formation_energy_eV_per_atom": -1.278, "energy_above_hull_meV_per_atom": 95, "cohesive_energy_eV_per_atom": 5.54, "band_gap_eV": 0.0, "states_at_fermi_level_per_eV_per_atom": 0.16, "unenhanced_sommerfeld_coefficient_mJ_per_K2_per_mol_of_atoms": 0.38, "density_g_per_cm3": 6.17, "volume_Å3_per_atom": 20.99, "magnetic_order": "none", "dimensions_of_bonding": 3, "is_polar": true, "nearest_neighbours_Å": {"Rh–P": 2.7, "Y–P": 2.89, "Y–Rh": 2.89}, "neighbours": {"Y1": "4 P at 2.89 Å, 3 Rh (1 at 2.94 and 2 at 3.01 Å) and 6 Y (2 at 3.59 and 4 at 3.68 Å)", "Y2": "4 Rh at 2.89 Å, 3 P at 2.98 Å and 6 Y (2 at 3.59 and 4 at 3.68 Å)", "Rh": "2 P at 2.70 Å and 7 Y (4 at 2.89, 1 at 2.94 and 2 at 3.01 Å)", "P": "2 Rh at 2.70 Å and 7 Y (4 at 2.89 and 3 at 2.98 Å)"}, "shortest_distances_of_other_pairs_Å": {"Rh–Rh": 3.81}, "lowest_mixture_of_other_formulas": [{"formula": "YP", "space_group": "Fm-3m", "share_of_atoms": 0.5, "formation_energy_eV_per_atom": -1.872, "structure_is_from": "the Materials Project"}, {"formula": "YRh", "space_group": "Pm-3m", "share_of_atoms": 0.5, "formation_energy_eV_per_atom": -0.874, "structure_is_from": "the Materials Project"}], "energy_above_that_mixture_meV_per_atom": 95}, "structure": {"cell": {"a": 4.175, "b": 3.812, "c": 10.547}, "sites": [["Y", "2a", 0, 0, 0], ["Y", "2b", 0.5, 0, 0.2764], ["Rh", "2a", 0, 0, 0.7212], ["P", "2b", 0.5, 0, 0.5586]], "relaxed_in": "r²SCAN", "before_relaxation": {"source": "a calculated one from the Alexandria database", "space_group": "Amm2", "cell": {"a": 4.188, "b": 3.825, "c": 10.566}, "sites": [["Y", "2a", 0, 0, 0], ["Y", "2b", 0.5, 0, 0.2776], ["Rh", "2a", 0, 0, 0.7196], ["P", "2b", 0.5, 0, 0.5594]]}}, "notes_on_the_results": {"notes": ["The states at the Fermi level are averaged over about 0.1 eV. Its bands overlap so little that this average may be what gives it most of them, so they and the Sommerfeld coefficient are only rough.", "Through its 4 P, Y1 shares edges with 6 Y, and corners with 12 Y (Y–P–Y 78 to 155°). Through its 3 P, Y2 shares edges with 2 Y, and corners with 14 Y (Y–P–Y 78 to 140°). That count leaves out Rh.", "No lower state came from starting with parallel spins.", "It has no gap, as the valence and conduction bands overlap, by at least 0.15 eV.", "Its bands, in r²SCAN, touch or overlap only slightly, and that functional can close a real gap."]}, "run_times": {"relaxation_and_ground_state": ["The learned potential PET-MAD, first guess at the structure, which DFT may not use (4 atoms): 14 s on 4 vCPUs (AMD EPYC).", "r²SCAN single point, 4 runs (4 atoms): from 7 s (120 k-points, spin-polarised) to 18 s (420 k-points, spin-polarised, light settings) on 4 vCPUs (Intel Xeon), summing to 51 s.", "r²SCAN relaxation (4 atoms, 480 k-points, 5 steps): 21 s on 4 vCPUs (Intel Xeon).", "r²SCAN relaxation (4 atoms, 2,560 k-points, 6 steps): 19 s on 16 vCPUs (Intel Xeon).", "r²SCAN single point with band energies, 3 runs (4 atoms, 560 k-points): from 9 s (bands at 40 k-points) to 30 s (bands at 456 k-points) on 4 vCPUs (Intel Xeon), summing to 52 s.", "r²SCAN single point with band energies (4 atoms, 560 k-points, bands at 1,453 k-points): 23 s on 16 vCPUs (Intel Xeon).", "Together these used 20 vCPU-minutes."]}}